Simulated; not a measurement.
{"fragment": "CH3C(CH2)NCCH2", "formula": "C5H7N", "face": "CoSi₂(111)", "about": "Part of a network of reactions for the thermal atomic layer deposition of CoSi2 on itself. The slab was cut from the crystal at rev-vdW-DF2's lattice (a = 5.349 Å), and is 10.7 Å thick, with its lowest 50% of atoms held and Si outermost. In rev-vdW-DF2 it had the lowest surface energy of 18 endings of 9 low-index faces that aren't polar, each in its smallest cell, at chemical potentials midway between those of the film's equilibria with its two neighbouring solids. In rev-vdW-DF2's tests of this slab with Cl, CO and an adatom, a finer k-mesh than the energies' moved an energy of adsorption by up to 0.02 eV (1.6%), a wider cell (where the site was the same) by 0.01 eV (1.2%), and more held layers by 0.09 eV (7.5%), where the percentages are of those energies' mean size.", "method": "Plane-wave PAW DFT. rev-vdW-DF2 made the structures and vibrations, from starts that learned potentials proposed, and r²SCAN+rVV10, optB88-vdW and RPBE are single points on those structures. optB88-vdW is close kin to rev-vdW-DF2, so their agreement shows little, and RPBE has no dispersion, so it binds large fragments too weakly. A star marks what is adsorbed. Each fragment is alone in its cell on a clean face, where a film that grows is crowded and rough. Energies are electronic, with no zero-point energy unless they say so. The slab is Co36Si72, with its lowest 54 atoms held, in a cell of 1.12 nm² by 30 Å, with a dipole correction. Its k-mesh is 2×2 shifted for structures and 3×3 shifted for energies, which are extrapolated from a Gaussian smearing of 0.2 eV. Each energy had a search for lower electronic states. rev-vdW-DF2's also tested for a magnet, and the other methods have spin only where it found one. Free molecules and solids were relaxed in rev-vdW-DF2 too, in cells and meshes of their own, and each method has one cutoff for them and the slab. Atoms count as bonded within 1.22 times the sum of their covalent radii plus 0.1 Å, and hollows of different stacking aren't told apart. Wavenumbers are with the slab held still, so by the reduced mass the stretch of a bond to one of its atoms is too low, by up to about half where that atom is much the lighter.", "search": "The learned potential PET-MAD relaxed 112 starts, which were made by docking it at random sites. It then tried 96 changes to the lowest. Another learned potential relaxed 144 more starts. DFT relaxed 5 of the proposed structures.", "known_errors": ["Against 9 binding energies of H, O and small molecules on Ru, Rh and Ir, derived from measurements, the mean absolute error was 0.33 eV (29% of the mean size) in rev-vdW-DF2, 0.49 (43%) in r²SCAN+rVV10, 0.33 (29%) in optB88-vdW and 0.29 (25%) in RPBE. In rev-vdW-DF2, all of them were too strong. RPBE's error is mostly that of NH₃ and two alkanes, which it binds too weakly or not at all. In rev-vdW-DF2, 7 differences between them of over 0.2 eV (0.61 on average) were 25% off, and 100% had the right sign. So rev-vdW-DF2 missed our pass mark (0.2 eV and 25%, with differences under 50% off and 85% right in sign). Trends between faces are barely tested. No measured case had a halogen, a precursor or a large ligand, or was on Mo or a compound.", "A random 75 early fragments were searched again, about three times as hard and from another seed. In rev-vdW-DF2 that found a state over 0.1 eV lower (3% of a mean formation energy) in 6 of them, by at most 0.8 eV. The larger ones among them had had about 50 to 65 starts on PET-MAD, where later ones have 112."], "first_starts_that_became_something_else_on_PET-MAD": {"cyclo[C(CH3)CH2CH2CN]*": 1}, "adsorption_energy_eV": {"reaction": "CH3C(CH2)NCCH2(g) → CH3C(CH2)NCCH2*", "rev-vdW-DF2": -2.35, "r²SCAN+rVV10": -2.73, "optB88-vdW": -2.29, "RPBE": -1.19, "range": "1.54 eV, 72% of their mean size (0.44 eV without RPBE)", "signs": "agree"}, "formation_energy_eV": {"reaction": "5 CH4(g) + NH3(g) → CH3C(CH2)NCCH2* + 8 H2(g)", "rev-vdW-DF2": 5.14, "r²SCAN+rVV10": 5.64, "optB88-vdW": 5.09, "RPBE": 6.85, "range": "1.76 eV, 31% of their mean size (0.55 eV without RPBE)", "signs": "agree"}, "desorption": {"about": "Whole, by detailed balance with an ideal gas, assuming that every collision sticks with no barrier, on 15 sites a nm². It may react sooner. The adsorbate's atoms vibrate harmonically on a rigid slab, with imaginary modes and those under 50 cm⁻¹ raised to that, which understates the entropy of what is loosely bound.", "°C": [200, 300, 400], "rev-vdW-DF2_zero_point_change_on_adsorbing_eV": 0.07, "free_energy_of_adsorption_at_10_Pa_eV": {"rev-vdW-DF2": [-0.84, -0.54, -0.24], "r²SCAN+rVV10": [-1.22, -0.92, -0.62], "optB88-vdW": [-0.78, -0.48, -0.18], "RPBE": [0.32, 0.62, 0.93]}, "log10_rate_constant_per_s": {"rev-vdW-DF2": [-5.0, -0.8, 2.1], "r²SCAN+rVV10": [-9.1, -4.2, -0.8], "optB88-vdW": [-4.4, -0.3, 2.6], "RPBE": [7.4, 9.4, 10.8], "range": [16.5, 13.6, 11.6], "range_without_RPBE": [4.7, 3.9, 3.4]}}, "in_rev-vdW-DF2": {"bonded": "C to 1 Si; C to 1 Co and 2 Si; N to 1 Si", "bonds_to_the_slab_Å": {"C1–Si(s)": [1.98], "C4–Co(s)": [1.9], "C4–Si(s)": [2.4, 2.4], "N5–Si(s)": [1.84]}, "own_bonds_Å": {"C1–C4": 1.47, "C4–N5": 1.34, "N5–C6": 1.42, "C6–C7": 1.34, "C6–C10": 1.5}, "bader_charge_e": -1.16, "bader_charges_e": {"C1": -0.53, "C4": 0.28, "N5": -1.44, "C6": 0.32, "C7": -0.03, "C10": 0.03}, "work_function_eV": {"clean": 5.15, "with_it": 4.35}, "d_band_centre_of_the_bonded_atoms_when_clean_eV": -1.26, "largest_move_of_a_slab_atom_Å": 0.12, "wavenumbers_cm-1": "57 68 101 167 186 210 218 279 404 441 459 479 545 680 695 735 849 875 929 968 993 1019 1030 1099 1237 1356 1359 1386 1392 1418 1430 1627 2922 2956 2973 3025 3042 3074 3162", "poses_and_their_eV_above_it_on_the_structures_mesh": [["C to 1 Si; C to 1 Co and 2 Si; N to 1 Si", 0.0], ["C to 1 Si; C to 1 Co and 2 Si; N to 1 Si", 0.03], ["C to 1 Co and 1 Si (×2); C to 1 Si", 0.04], ["C to 1 Co and 1 Si (×3); N to 1 Si; H to 1 Co", 0.17], ["C to 1 Si (×2); N to 1 Co", 0.17]], "structure_Å": "C1 0.00 0.00 1.86; H2 -1.09 -0.01 2.03; H3 0.55 0.39 2.74; C4 0.51 -1.22 1.24; N5 1.54 -1.96 1.68; C6 2.04 -2.09 3.00; C7 1.22 -2.00 4.06; H8 1.62 -2.11 5.07; H9 0.15 -1.85 3.95; C10 3.50 -2.39 3.08; H11 3.74 -3.29 2.49; H12 3.80 -2.56 4.12; H13 4.10 -1.57 2.65; Si(s) 0.14 0.85 0.08; Co(s) 0.14 -1.43 -0.62; Si(s) 2.10 -2.55 0.02"}, "run_times": ["a search for a fragment's poses with the learned potential PET-MAD (121 atoms): 1,051 s on 16 vCPUs (Intel Xeon).", "relaxations with a learned potential, and not DFT (121 atoms): 21 s on one shared H100.", "rev-vdW-DF2 relaxation of a slab, 6 runs (108 to 121 atoms): 32 to 227 s each on 16 vCPUs (AMD EPYC, Intel Xeon).", "rev-vdW-DF2 single point on a slab, with a search for lower electronic states, 3 runs (108 to 121 atoms): 27 to 418 s each on 16 vCPUs (AMD EPYC).", "r²SCAN+rVV10 single point on a slab, with a search for lower electronic states, 2 runs (108 to 121 atoms): 159 to 213 s each on 16 vCPUs (AMD EPYC).", "optB88-vdW single point on a slab, with a search for lower electronic states, 2 runs (108 to 121 atoms): 43 to 52 s each on 16 vCPUs (AMD EPYC).", "RPBE single point on a slab, with a search for lower electronic states, 2 runs (108 to 121 atoms): 38 to 44 s each on 16 vCPUs (AMD EPYC).", "rev-vdW-DF2 force constants of an adsorbate by finite differences in the DFT code, 3 runs (121 atoms): 378 to 822 s each on 16 vCPUs (AMD EPYC)."]}